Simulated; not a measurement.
{"material": "amorphous Si₂₇As₁₉Te₃₁Se₂₃", "family": "infrared chalcogenide glasses", "design": {"base": "Te", "second": "Se", "second_percent": 23, "third": "As", "third_percent": 19, "fourth": "Si", "fourth_percent": 27}, "nominal_atomic_percent": {"As": 19.0, "Se": 23.0, "Si": 27.0, "Te": 31.0}, "method": "A learned potential (a NEP) cooled 6 melts of about 100 atoms (starting temperature 1200 K) at 0.7 K/ps, under 0.3 GPa, and another, PET-MAD, annealed them. r²SCAN+rVV10 then relaxed each glass's atoms and volume at 0 K. The melts were cooled under a load, which was chosen to bring six trial glasses near their measured densities. So fast a quench leaves more disorder than a real glass has, and the composition may really crystallise or unmix. VASP then calculated the cells in r²SCAN+rVV10 at one k-point, without spin. A cell counts as relaxed if no force is over 0.15 eV/Å. A learned potential proposes how the ions follow a strain or a field, and directions in which it slides are pinned. That can leave one cell's modulus a fifth too high. The moduli are Voigt's averages, an upper bound. Neighbours are counted within 0.4 Å of the sum of their covalent radii but not across four-membered rings, and their means are over the atoms. The mean bond length averages each kind of bond's median. The formation energy is from the elements' crystals and molecules, whose runs had their own cutoff and k-meshes, with no correction. The electrons' responses are plain r²SCAN's. The spectrum is of independent electrons on a finer mesh, with the empty bands raised by HSE06's shift. Tauc's line is fitted where α is 100,000 to 400,000 per cm. The index is at 1550 nm, from that spectrum alone. The index leaves out the defects' absorption, below the Tauc gap or under 0.25 eV in r²SCAN. A nearly gapless cell's index can be a fifth from the others'.", "check_against_measurements": {"summary": "Against measurements on chalcogenide films and glasses, this method's mean error, and its root-mean-square error in a change, were: density 3% low and 4% (32 cases, and 1 with no value); Young's modulus 14% low and 20% (32 cases); index 7% high and 11% (18 cases); dielectric constant κ 4% high and 24% (8 cases, and 2 with no value); Tauc gap 22% low and 29% (27 cases). Over amorphous materials of all sorts, they were 1% high and 2% for 50 bond lengths, and 1% high and 13% for 53 coordination numbers. Between like materials the Tauc gap did no better than predicting no change. There were too few cases to judge dielectric constant κ. No formation energy or thermal conductivity was compared.", "properties": {"density": {"bar": "met", "least_change_taken_as_resolved": "10%"}, "Young's modulus": {"bar": "missed, with an error in a change of 20%, against a bar of 13% and 44% for predicting no change", "least_change_taken_as_resolved": "22%"}, "refractive index": {"bar": "missed, with an error in a change of 11%, against a bar of 3.5% and 22% for predicting no change", "least_change_taken_as_resolved": "13%"}, "mean bond length": {"bar": "missed, with an error in a change of 2.7% among films, against a bar of 2% and 22% for predicting no change", "least_change_taken_as_resolved": "4%"}, "mean coordination number": {"bar": "missed, with an error in a change of 13% (15% among films), against a bar of 10% and 69% for predicting no change", "least_change_taken_as_resolved": "17%"}}, "failed": {"Tauc gap, between like materials": "an error in a change of 29%, against a bar of 9% and 24% for predicting no change"}}, "remarks": ["Tauc's line is fitted to the cells' mean r²SCAN spectrum of independent electrons, raised by that much, where α is 100,000 to 400,000 cm⁻¹."], "density_g_per_cm3": {"mean": 4.142, "standard_error": 0.044, "cells": 6}, "youngs_modulus_gpa": {"mean": 18.337, "standard_error": 1.397, "cells": 6}, "refractive_index": {"mean": 2.864, "standard_error": 0.057, "cells": 4}, "static_dielectric_constant": {"mean": 10.186, "standard_error": 0.582, "cells": 4}, "tauc_gap_ev": {"mean": 1.27, "standard_error": 0.028, "cells": 4}, "mean_coordination": {"mean": 2.733, "standard_error": 0.008, "cells": 6}, "mean_bond_length_angstrom": {"mean": 2.45, "standard_error": 0.002, "cells": 6}, "formation_energy_ev_per_atom": {"mean": -0.094, "standard_error": 0.002, "cells": 6}, "reuss_lower_bound_on_youngs_modulus_gpa": 15.726, "neighbours": {"As": {"As": {"number": 0.719, "median_distance_angstrom": 2.491}, "Se": {"number": 0.184, "median_distance_angstrom": 2.422}, "Si": {"number": 1.167, "median_distance_angstrom": 2.391}, "Te": {"number": 0.895, "median_distance_angstrom": 2.637}}, "Se": {"As": {"number": 0.152, "median_distance_angstrom": 2.422}, "Si": {"number": 1.812, "median_distance_angstrom": 2.298}, "Te": {"number": 0.029, "median_distance_angstrom": 2.628}}, "Si": {"As": {"number": 0.821, "median_distance_angstrom": 2.391}, "Se": {"number": 1.543, "median_distance_angstrom": 2.298}, "Si": {"number": 0.284, "median_distance_angstrom": 2.357}, "Te": {"number": 1.352, "median_distance_angstrom": 2.529}}, "Te": {"As": {"number": 0.548, "median_distance_angstrom": 2.637}, "Se": {"number": 0.022, "median_distance_angstrom": 2.628}, "Si": {"number": 1.177, "median_distance_angstrom": 2.529}, "Te": {"number": 0.29, "median_distance_angstrom": 2.801}}}, "spectrum": {"note": "Near and below the gap it includes the defect states that so fast a quench leaves.", "photon_energy_ev": [0.3, 0.8, 1.3, 1.8, 2.3, 2.8, 3.3, 3.8, 4.3], "epsilon_2": [0.0, 0.0, 0.711, 2.189, 4.023, 5.755, 7.347, 7.902, 8.497]}, "notes_on_the_results": {"remarks": ["HSE06's highest filled and lowest empty levels at Γ, which may be a defect's, lie 0.99, 1.27, 1.10, 1.14 eV apart in the cells. It puts the six levels on each side of the gap 0.43 eV further apart, on average, than r²SCAN does.", "The cells' own indices are 2.978, 2.721, 2.928, 2.822, and those cells' mean density is 4.145 g/cm³."]}, "run_times": ["melt and quench on a learned NEP in LAMMPS, and an anneal on PET-MAD-S 1.6, 6 runs (96 to 104 atoms): 1,211 to 1,354 s each on 4 vCPUs (AMD EPYC).", "r²SCAN+rVV10 relaxation in VASP, 6 runs (96 to 104 atoms): 685 to 1,438 s each on 16 vCPUs (AMD EPYC, Intel Xeon).", "r²SCAN response to a field in VASP, 4 runs (96 to 104 atoms): 1,400 to 2,721 s each on 16 vCPUs (AMD EPYC, Intel Xeon).", "r²SCAN+rVV10 force constants in VASP, 4 runs (96 to 104 atoms): 644 to 1,338 s each on 16 vCPUs (AMD EPYC).", "r²SCAN+rVV10 elastic constants in VASP, 6 runs (96 to 104 atoms): 755 to 1,444 s each on 16 vCPUs (AMD EPYC).", "HSE06 levels in VASP, 4 runs (96 to 104 atoms): 176 to 324 s each on 16 vCPUs (AMD EPYC, Intel Xeon).", "r²SCAN optical spectrum in VASP, 4 runs (96 to 104 atoms): 793 to 1,130 s each on 16 vCPUs (AMD EPYC, Intel Xeon)."]}